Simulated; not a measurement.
{"formula": "Ti2IrPt", "space_group": "P4/mmm", "property": "electric field gradients and quadrupole couplings", "method": {"name": "r²SCAN", "program": "dft", "known_error": "These runs use the DFT code's usual PAW data, as the ground state did."}, "notes": ["The gradients are for atoms at rest. Vzz is the tensor's principal value of largest size. A coupling is the size of eQVzz/h, for the isotope's tabulated quadrupole moment Q (Stone, IAEA, INDC(NDS)-0833, 2021).", "Spin–orbit coupling is left out, which can move the gradients at and beside Ir and Pt. In our tests it moved some heavy elements' by next to nothing, and Bi's in Bi₂Se₃ by over half.", "We haven't compared a gradient at Pt with measurement, so the known error doesn't cover it.", "The gradients are those of the magnetic state, whose order, uneven filling of the orbitals or slight distortion can give a site a gradient or an asymmetry that the structure's symmetry forbids. Where it makes a site's atoms differ, the largest is given. An NQR line leaves out the hyperfine field of that order, which would split it.", "The remaining notes are on the crystal's structure and ground state.", "r²SCAN can give a metal moments that are too large, or that the real one lacks, and can choose the wrong order."], "caution": "Some of these results are doubtful; see the notes after them.", "values": {"sites": {"Ti": {"Vzz_1e21_V_per_m2": -0.4, "asymmetry": 0.03, "isotope": "49Ti", "quadrupole_coupling_size_MHz": 2.4, "highest_NQR_line_MHz": 0.514}, "Ir": {"Vzz_1e21_V_per_m2": 4.44, "asymmetry": 0.0, "Vzz_axis": "along c", "isotope": "191Ir", "quadrupole_coupling_size_MHz": 87.7, "highest_NQR_line_MHz": 43.8}, "Pt": {"Vzz_1e21_V_per_m2": 3.68, "asymmetry": 0.0}}}, "structure": {"cell": {"a": 4.049, "c": 3.688}, "sites": [["Ti", "2e", 0, 0.5, 0.5], ["Ir", "1a", 0, 0, 0], ["Pt", "1c", 0.5, 0.5, 0]], "relaxed_in": "r²SCAN", "starting_structure": "a calculated one from the Alexandria database"}, "ground_state": {"method": "r²SCAN", "program": "dft", "energy_above_hull_meV_per_atom": 34, "magnetic_order": "antiferromagnetic"}, "notes_on_the_results": {"notes": ["By Löwdin's projections in the DFT code, Ir's d orbitals hold 8.03 electrons, and dxy + dx²−y² − (dxz + dyz)/2 − dz² is −0.06, with z along the axis of Vzz. These counts move charge from anions to cations, so they compare only between sites with like neighbours, and to about 0.03 electron. A positive imbalance makes Vzz more positive, but uneven p orbitals, which aren't counted, often outweigh it.", "The gradient at Pt is what is left of large parts that cancel.", "The gradient at Ir is less sure than the known error says.", "At Ti and Pt, a coarser mesh of k-points may change the gradient by up to a quarter, or by 0.04 × 10²¹ V/m² where it is small."]}, "run_times": {"this_property": ["r²SCAN single point with electric field gradients (8 atoms, 3,136 k-points, spin-polarised): 73 s on 16 vCPUs (Intel Xeon).", "r²SCAN single point with electric field gradients on a coarser k-mesh as a check (8 atoms, 1,452 k-points, spin-polarised): 88 s on 4 vCPUs (Intel Xeon).", "r²SCAN single point (8 atoms, 1,728 k-points, spin-polarised): 22 s on 16 vCPUs (AMD EPYC).", "Together these used 31 vCPU-minutes."]}}